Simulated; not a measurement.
{"subject": "a clean grain boundary", "material": "Au (fcc)", "boundary": "Σ21 (4-21)[11-2] symmetric tilt boundary", "method": "Plane-wave PAW DFT in our DFT code, at 0 K, without vibrations or spin–orbit coupling. The cell is a periodic bicrystal of 54 atoms, with two equivalent boundaries about 12 Å apart. r²SCAN relaxed its atoms (to 0.01 eV/Å, from a shaken start in place of the program's test for saddles) and its third vector, with the other two held at r²SCAN's bulk lattice. The boundary's energy is the bicrystal's excess over the perfect crystal, on the same k-points in the plane. The work of separation is the energy to part one boundary into two faces in the same repeat, so it has no plastic work and no larger reconstruction. The faces are as the cut leaves them, and may keep part of the boundary. r²SCAN relaxed the faces on a coarser mesh, and their energy is on the bicrystal's. The values in PBEsol and RPBE are single points on r²SCAN's structures, scaled evenly to each method's own bulk volume. The bicrystal's mesh has 120 k-points, a Gaussian smearing of 0.15 eV is extrapolated to none, and the smooth cutoff's middle is 450 eV in r²SCAN, 450 eV in PBEsol and 450 eV in RPBE. The search for lower electronic states was on for these energies.", "search": "Potentials only proposed the structures. 1,339 trials, many with annealing, varied the grains' slide and the boundary's number of atoms, in repeats of up to 2 coincidence cells. Most ran on the learned potential NEP89, and the learned potential PET-MAD ranked the best. The first two searches, which were independent, ended on the same energy. r²SCAN relaxed 5 candidates, and this is the lowest that ended soundly, or the simplest within 0.003 J/m² plus 0.7% of it. The cut is the weakest that the potential found among 41 flat and wavy ones, with the two weakest compared in r²SCAN.", "lab_check": "This sort missed its lab check, of clean boundaries in metals. The median of three of our higher-energy boundaries stood for a polycrystal. The energies were measured hot, and ours are at 0 K. Works of separation are unchecked.", "our_tests": "These are of samples from all our crystals. Of 62 boundaries searched again, about three times as long and from other seeds, 4 fell by 3 to 5% in energy and no other by over 1%. In 30, grains 1.7 times as thick changed the energy by 1.3% on average (at most 6.5%), and the excess volume by 0.03 Å (10% of its mean). Relaxing 13 again, with no symmetry and the program's own tolerances and test for saddles, left 12 within 0.5%, while one grain of the other transformed. On six, VASP's r²SCAN was within 3% of our DFT code's in the work of separation, and in the energy within 4%, or 0.003 J/m² for a twin of 0.02.", "geometry": {"relation": "The upper grain is the lower one turned by 180° about the boundary's normal.", "disorientation_deg": 44.4, "lower_grain's_directions": {"x": "[11-2]", "y": "[132]"}, "r²SCAN_lattice_constants_A": [4.124, 4.124, 4.124], "in_series": ["symmetric tilt about [11-2], at 44.4° (the tilt angle, which is 0° on (1-10))"]}, "boundary_energy_J_m2": {"r²SCAN": 0.375, "PBEsol": 0.516, "RPBE": 0.296}, "work_of_separation_J_m2": {"r²SCAN": 1.78, "PBEsol": 1.98, "RPBE": 1.05}, "agreement": "The methods agree on the sign of the boundary's energy, and span 59% of r²SCAN's value. The methods agree on the sign of the work of separation, and span 52% of r²SCAN's value.", "r²SCAN_plain_faces": {"about": "r²SCAN relaxed the perfect crystal's slab, 14 Å thick or more and in its smallest repeat, at the flat cut on this plane that the potential found weakest. Where the grains' planes differ, it's the mean of their two slabs. The work to those faces is the work of that cleaving less the boundary's energy.", "work_of_cleaving_the_perfect_crystal_J_m2": 2.15, "work_of_separation_to_those_faces_J_m2": 1.78}, "r²SCAN_form": {"about": "A bond joins atoms within 3.52 Å. An atom is disturbed if its nearest shells, of twelve or more atoms, lie, as a root mean square, over a tenth of the shortest bond from their places in either grain. A hole's radius is the distance from its middle to the nearest nucleus. Counts are for one boundary.", "excess_volume_A3_per_A2": 0.32, "repeat_in_coincidence_cells": 1, "repeat's_area_A2": 39.0, "the_boundary's_plane_is": "a glide plane", "disturbed_atoms_per_nm2": 30.8, "net_bonds_missing_per_nm2": 20.5, "bonds_cut_in_separation_per_nm2": 30.8, "shortest_distances_A": {"bicrystal": {"Au–Au": 2.74}, "bulk": {"Au–Au": 2.92}}, "roomiest_hole's_radius_A": {"bicrystal": 2.36, "bulk": 2.06}}, "r²SCAN_sites": {"about": "The 7 most disturbed of the boundary's unlike sites, and then the bulk's.", "columns": ["element", "height_over_the_boundary_A", "in_each_repeat", "bonds", "shortest_bond_A", "mean_bond_A", "voronoi_volume_A3", "bader_charge_e"], "rows": [["Au", 0.78, 2, 11, 2.75, 2.96, 19.4, 0.0], ["Au", 1.37, 2, 10, 2.74, 2.86, 18.2, -0.02], ["Au", 0.52, 2, 10, 2.74, 2.86, 18.2, -0.03], ["Au", 2.2, 2, 11, 2.79, 2.89, 17.8, -0.01], ["Au", 1.64, 2, 11, 2.74, 2.95, 19.2, 0.01], ["Au", 2.64, 2, 11, 2.87, 2.91, 18.7, 0.01], ["Au", 3.08, 2, 12, 2.82, 2.92, 17.6, 0.0], ["Au", "bulk", null, 12, 2.92, 2.92, 17.5, 0.0]]}, "r²SCAN_other_forms": [{"repeat_in_coincidence_cells": 1, "boundary_energy_J_m2": 0.411, "excess_volume_A3_per_A2": 0.32}, {"repeat_in_coincidence_cells": 2, "boundary_energy_J_m2": 0.414, "excess_volume_A3_per_A2": 0.34}], "r²SCAN_structure": {"about": "The relaxed bicrystal, in Cartesian Å. One boundary lies at z = 12.47, and the other at about 0.", "cell": [[5.051, 0.0, 0.0], [0.0, 7.716, 0.0], [0.0, 0.0, 24.946]], "atoms": ["Au 3.22 6.92 0.52", "Au 3.52 4.02 0.78", "Au 4.64 1.38 1.37", "Au 0.60 6.30 1.64", "Au 1.15 3.59 2.20", "Au 2.11 0.84 2.64", "Au 2.99 5.76 3.08", "Au 3.73 3.03 3.54", "Au 4.63 0.24 4.00", "Au 0.43 5.25 4.42", "Au 1.24 2.47 4.89", "Au 2.10 7.43 5.34", "Au 2.95 4.68 5.78", "Au 3.79 1.93 6.24", "Au 4.63 6.89 6.69", "Au 0.42 4.14 7.13", "Au 1.29 1.39 7.58", "Au 2.10 6.33 8.05", "Au 2.95 3.61 8.48", "Au 3.84 0.83 8.93", "Au 4.59 5.82 9.39", "Au 0.41 3.02 9.84", "Au 1.37 0.26 10.28", "Au 1.93 5.28 10.83", "Au 2.94 2.48 11.10", "Au 4.06 7.55 11.69", "Au 4.35 4.66 11.95", "Au 1.83 0.80 12.99", "Au 1.53 3.70 13.26", "Au 0.41 6.33 13.85", "Au 4.45 1.42 14.11", "Au 3.90 4.12 14.67", "Au 2.94 6.87 15.11", "Au 2.06 1.96 15.56", "Au 1.32 4.69 16.01", "Au 0.42 7.47 16.47", "Au 4.62 2.47 16.90", "Au 3.82 5.24 17.36", "Au 2.95 0.28 17.82", "Au 2.11 3.03 18.26", "Au 1.26 5.79 18.71", "Au 0.42 0.83 19.16", "Au 4.63 3.57 19.60", "Au 3.76 6.33 20.06", "Au 2.95 1.39 20.52", "Au 2.10 4.10 20.95", "Au 1.21 6.89 21.41", "Au 0.47 1.90 21.86", "Au 4.64 4.70 22.31", "Au 3.68 7.45 22.75", "Au 3.12 2.44 23.31", "Au 2.12 5.24 23.57", "Au 1.00 0.16 24.16", "Au 0.70 3.06 24.43"]}, "run_times": ["search for the boundary's low forms, on the learned potential NEP89 (in LAMMPS) and the learned potential PET-MAD, 2 runs: 266 to 299 s each on 16 vCPUs (AMD EPYC).", "r²SCAN relaxation of the bulk, in our DFT code (1 atoms): 11 s on 16 vCPUs (AMD EPYC).", "r²SCAN relaxation of one form of the boundary, with single points of it and of the perfect crystal, in our DFT code, 5 runs (54 to 114 atoms): 284 to 742 s each on 16 vCPUs (AMD EPYC, AMD EPYC 9755).", "r²SCAN single points of the bicrystal and the perfect crystal, in our DFT code, 2 runs (54 to 56 atoms): 707 to 2,541 s each on 16 vCPUs (AMD EPYC 9755, Intel Xeon).", "search for the weakest cut, on the learned potential PET-MAD (54 atoms): 60 s on 16 vCPUs (AMD EPYC).", "r²SCAN relaxation and single point of the cleaved cell, in our DFT code, 3 runs (32 to 54 atoms): 193 to 2,734 s each on 16 vCPUs (AMD EPYC, Intel Xeon).", "PBEsol relaxation of the bulk, in our DFT code (1 atoms): 11 s on 16 vCPUs (AMD EPYC).", "PBEsol single points of the bicrystal and the perfect crystal, in our DFT code (54 atoms): 1,008 s on 16 vCPUs (Intel Xeon).", "PBEsol single point of the cleaved cell, in our DFT code (54 atoms): 1,235 s on 16 vCPUs (AMD EPYC 9755).", "RPBE relaxation of the bulk, in our DFT code (1 atoms): 11 s on 16 vCPUs (AMD EPYC).", "RPBE single points of the bicrystal and the perfect crystal, in our DFT code (54 atoms): 1,185 s on 16 vCPUs (AMD EPYC 9755).", "RPBE single point of the cleaved cell, in our DFT code (54 atoms): 1,609 s on 16 vCPUs (AMD EPYC 9755).", "r²SCAN single points of the bicrystal and the perfect crystal, in our DFT code (114 atoms): 669 s on 32 vCPUs (AMD EPYC 9755).", "search for the perfect crystal's weakest flat cut, on the learned potential PET-MAD (32 atoms): 39 s on 8 vCPUs (AMD EPYC)."]}